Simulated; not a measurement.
{"formula": "LiCu3TiS4", "space_group": "P-43m", "property": "the gap and the moments in a hybrid functional", "method": {"name": "a hybrid functional, starting from the crystal as relaxed in r²SCAN", "program": "dft", "settings": {"hybrid": "B3LYP"}, "run_in": "B3LYP", "as_run": ["The DFT code calculated the crystal as relaxed in r²SCAN, with no atom moved, in B3LYP, which has 20% exact exchange at every range, with parameters fitted to molecules."], "in_general": "Bands and any moments are made self-consistent in the hybrid from the ground state's magnetic order, with atoms held and without spin–orbit coupling. The less a crystal screens, the more exact exchange it needs. In our tests against 125 nonmagnetic solids' measured gaps, HSE06 was mostly nearer where PBE0 gave under 5 eV, which averaged 0.5 too wide. PBE0 was nearer above. Beyond 6.5 eV both fell short. The DFT code gives the levels and the moments, and our own scripts find the band edges among them."}, "notes": ["The DFT code calculated the crystal as relaxed in r²SCAN, with no atom moved, in B3LYP, which has 20% exact exchange at every range, with parameters fitted to molecules."], "values": {"band_gap_by_B3LYP_in_eV": 2.96}, "structure": {"cell": {"a": 5.475}, "sites": [["Li", "1a", 0, 0, 0], ["Cu", "3c", 0, 0.5, 0.5], ["Ti", "1b", 0.5, 0.5, 0.5], ["S", "4e", 0.2603, 0.2603, 0.2603]], "relaxed_in": "r²SCAN", "starting_structure": "a calculated one, made by putting other elements into a structure from the Materials Project or the Crystallography Open Database and relaxing it with the learned potential PET-OMat"}, "notes_on_the_results": {"notes": ["Band gap (B3LYP): 2.96 eV, indirect, from R to X. The least direct gap is 3.38 eV, at a point near k = (0.5, 0.5, 0.29). r²SCAN's own gap is 1.72 eV, and its least direct gap is 2.12 eV. Here k is in the reciprocal axes of the conventional cell."]}, "run_times": {"this_calculation": ["B3LYP single point with band energies (9 atoms, 54 k-points, bands at 5 k-points): 16 s on 16 vCPUs (AMD EPYC)."]}}